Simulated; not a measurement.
{"formula": "Sr2Ir3Sb4", "space_group": "Fmmm", "property": "Mössbauer parameters", "of": {"nucleus": "193Ir"}, "method": {"name": "r²SCAN", "program": "dft", "known_error": "These runs use's own PAW data, which differ from the ground state's."}, "notes": ["Spin–orbit coupling is left out, which can move the gradients at and beside Ir and Sb. In our tests it moved some heavy elements' by next to nothing, and Bi's in Bi₂Se₃ by over half."], "structure": {"cell": {"a": 5.964, "b": 10.538, "c": 13.769}, "sites": [["Sr", "8i", 0, 0, 0.3731], ["Ir", "4a", 0, 0, 0], ["Ir", "8e", 0.25, 0.25, 0], ["Sb", "16m", 0, 0.1608, 0.1459]], "relaxed_in": "r²SCAN", "starting_structure": "a calculated one from the Alexandria database"}, "values": {"sites": {"Ir1": {"isomer_shift_mm_per_s": -0.74, "quadrupole_splitting_mm_per_s": -3.75, "Vzz_1e21_V_per_m2": -24.3, "asymmetry": 0.1, "Vzz_axis": "along c"}, "Ir2": {"isomer_shift_mm_per_s": -1.09, "quadrupole_splitting_mm_per_s": 1.79, "Vzz_1e21_V_per_m2": 11.6, "asymmetry": 0.13, "Vzz_axis": "at 52° to its shortest bond (to Sb)"}}, "mean_isomer_shift_mm_per_s": -0.97}, "ground_state": {"method": "r²SCAN", "program": "dft", "energy_above_hull_meV_per_atom": 129, "magnetic_order": "none"}, "notes_on_the_results": {"notes": ["The parameters are for atoms at rest. Velocities are for the γ ray of 73 keV. The splitting has the sign of eQVzz, for the ground level's tabulated quadrupole moment Q of +751 mb (Stone, IAEA, INDC(NDS)-0833, 2021). A site's number counts its element's sites in the structure's order.", "By Löwdin's projections in the DFT code, Ir1's d orbitals hold 8.16 electrons, and dxy + dx²−y² − (dxz + dyz)/2 − dz² is −0.06, with z along the axis of Vzz; Ir2's d orbitals hold 8.14 electrons, and dxy + dx²−y² − (dxz + dyz)/2 − dz² is +0.22, with z along the axis of Vzz. These counts move charge from anions to cations, so they compare only between sites with like neighbours, and to about 0.03 electron. A positive imbalance makes Vzz more positive, but uneven p orbitals, which aren't counted, often outweigh it.", "The isomer shift is against Ir metal, from the density at the nucleus by a straight line that is fitted to the measured shifts of 7 sites. So few sites make the known error itself unsure, and five of them are complex ions, which we calculated in salts of our own choice."]}, "run_times": {"this_property": ["r²SCAN single point with electric field gradients (9 atoms, 1,920 k-points): 4.6 min on 4 vCPUs (Intel Xeon).", "r²SCAN single point with electric field gradients on a coarser k-mesh as a check (9 atoms, 864 k-points): 47 s on 4 vCPUs (Intel Xeon).", "r²SCAN single point (9 atoms, 480 k-points): 43 s on 4 vCPUs (AMD EPYC).", "Together these used 25 vCPU-minutes."]}}